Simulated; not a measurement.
{"formula": "Ta4GaAl", "space_group": "P4/mcc", "property": "Bader charges", "method": {"name": "r²SCAN, with Bader's analysis of the density", "program": "our DFT code", "known_error": "In our tests on over 100 crystals, our DFT code's and VASP's mean charges of an element differed by 0.01 e in the median, and by about 0.3 e at most, in perchlorates, where our DFT code's match a calculation with all the electrons."}, "notes": ["A Bader charge is not an oxidation state: in a salt it's usually smaller, and in an alloy it also counts how the atoms share the space.", "Our own script averages the atoms' charges, and gives any maximum of the density on a bond between two like atoms of a non-metal or metalloid to those atoms.", "Electrons between the atoms, as in an electride, count as an atom's unless the density has a maximum there.", "The values leave out spin–orbit coupling."], "caution": "Some of these results are doubtful; see the notes after them.", "values": {"mean_charges_e": {"Ta": 0.41, "Ga": -1.2, "Al": null}, "mean_basin_volumes_Å3": {"Ta": 17.8, "Ga": 16.3, "Al": 13.2}, "electrons_outside_the_atoms_per_formula_unit": null}, "structure": {"cell": {"a": 6.306, "c": 5.104}, "sites": [["Ta", "8m", 0.1552, 0.3417, 0], ["Ga", "2a", 0, 0, 0.25], ["Al", "2c", 0.5, 0.5, 0.25]], "relaxed_in": "r²SCAN", "starting_structure": "a calculated one from the Alexandria database"}, "ground_state": {"method": "r²SCAN", "program": "our DFT code", "energy_above_hull_meV_per_atom": 46, "magnetic_order": "none"}, "notes_on_the_results": {"notes": ["The density has maxima away from the nuclei, whose 0.22 electrons per formula unit belong to no atom.", "Some are so faint that a small change of the density could remove them. Al has −0.23 e with them and about −0.45 without, so its charge is not settled."]}, "run_times": {"this_property": ["Our DFT code, r²SCAN single point with Bader charges (12 atoms, 432 k-points): 55 s on 4 vCPUs (AMD EPYC)."]}}